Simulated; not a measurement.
{"formula": "BiGaO3", "space_group": "Pcca", "property": "vacancy", "of": {"defect": "Bi vacancy", "charge": 0}, "method": {"name": "r²SCAN supercell, relaxed in a fixed cell", "program": "dft", "known_error": "In 25 pure metals the vacancy's energy was 0.3 eV from the measured one on average and up to 1.1 eV off, and five vacancies other than O's in compounds with a gap were 0.2 to 1.1 eV too low; no alloy or metallic compound was checked, and of magnetic compounds only two oxides, whose O vacancies were 0.3 and 0.9 eV too high."}, "notes": ["Only the neutral defect was calculated, though in a crystal with a gap a charged one may cost less.", "The values leave out spin–orbit coupling.", "The remaining notes are on the crystal's structure and ground state.", "The measured crystal that matches it was made under high pressure, and may be only metastable at normal pressure.", "With spin–orbit coupling a gap in r²SCAN is usually too narrow, so it needn't be nearer the real one than the gap without."], "caution": "The crystal's structure or ground state is in some doubt; see the notes after the results.", "values": {"formation_energy_with_its_atom_put_in_its_element_eV": null, "element_as": null, "change_of_net_moment_muB": null}, "structure": {"cell": {"a": 5.433, "b": 5.14, "c": 9.969}, "sites": [["Bi", "4d", 0.25, 0, 0.1106], ["Ga", "4e", 0.25, 0.5, 0.3573], ["O", "4c", 0, 0.3624, 0.25], ["O", "8f", 0.0973, 0.2311, 0.9479]], "relaxed_in": "r²SCAN", "starting_structure": "a measured one from the Crystallography Open Database"}, "ground_state": {"method": "r²SCAN", "program": "dft", "energy_above_hull_meV_per_atom": 16, "magnetic_order": "none"}, "notes_on_the_results": {"notes": ["Its energy isn't settled. Of the 43 atoms over 5.0 Å away, it moves 1 by more than the 0.5 Å that is allowed. The largest such move is O's 0.75 Å, so the supercell may be too small for it, or the crystal unstable. In a supercell of 80 atoms that repeats every 10.9 Å, the calculation gave 6.69 eV for the vacancy, against rhombohedral Bi (space group R-3m). The cell's net moment changed by 1.00 μB. A lone vacancy's energy in this crystal may be very different, so nothing here counts as a value. A learned potential (PET-OMat) gave DFT its first guess. Four further starting structures for DFT had a new bond between two of the vacancy's anions. Those gave no clearly lower form.", "The remaining notes are on the crystal's structure and ground state.", "Only estimates put some other structures of this formula higher, so one may still be lower. They rest partly on a stored DFT result in the DFT code's r²SCAN+rVV10, shifted by a fit to the scale of the DFT code's r²SCAN, and partly on a structure that a learned potential relaxed, and DFT didn't.", "Without spin–orbit coupling, a wide gap in r²SCAN of an oxide of Bi is typically within about 10% of the measured edge of absorption."]}, "run_times": {"this_property": ["The learned potential PET-OMat, relaxations of a supercell with a vacancy (79 atoms, 1 defect position): 1.7 min on 16 vCPUs (AMD EPYC).", "r²SCAN relaxation in a fixed cell, 13 runs (9 k-points): from 57 s (80 atoms, 8 steps) to 2.3 min (79 atoms, spin-polarised, 8 steps) on 16 vCPUs (AMD EPYC), summing to 21 min.", "r²SCAN single point, 19 runs: from 40 s (79 atoms, 9 k-points, spin-polarised) to 2.3 min (79 atoms, 3×3×3 k-mesh, spin-polarised) on 16 vCPUs (AMD EPYC), summing to 22 min.", "r²SCAN single point, 2 runs (20 atoms): 10 s (36 k-points) and 18 s (108 k-points) on 4 vCPUs (AMD EPYC).", "Together these used 12 vCPU-hours.", "Its runs, timed or not, include those on the perfect crystal, but not any shared ones behind its element's energy."]}}